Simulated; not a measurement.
{"formula": "Ru2MnGa", "space_group": "P4/mmm", "property": "relaxed structure and formation energy", "method": {"name": "r²SCAN", "program": "dft", "known_error": "On magnetic metals in our tests, it missed measured formation enthalpies by 0.08 eV per atom and volumes by 2% on average. Its competing phases and elements may have used any of our builds. Put on one zero, their energies agreed within 0.13 meV per atom in nine of ten, but about one magnetic run in fifty ended in another state."}, "notes": ["A learned potential took the relaxation's first steps, and DFT finished it. No distortion of lower symmetry was looked for, except any that an order of spins or orbitals brings, so the crystal may be unstable against one.", "The hull is built from a list of measured and predicted phases of these elements, in the same method. Most of those were relaxed by a learned potential and then loosely by DFT, which in a few left the potential's cell as it was.", "In our tests the cohesive energies of 22 transition metals missed by 0.4 eV per atom on average, and a compound carries its elements' errors in proportion.", "The states at the Fermi level are averaged over about 0.1 eV.", "The formation energy is relative to hcp Ru, antiferromagnetic δ-Mn (lower in r²SCAN than its usual form) and α-Ga.", "r²SCAN can give a metal moments that are too large, or that the real one lacks, and can choose the wrong order."], "values": {"formation_energy_eV_per_atom": -0.28, "energy_above_hull_meV_per_atom": 57, "cohesive_energy_eV_per_atom": 4.95, "band_gap_eV": 0.0, "states_at_fermi_level_per_eV_per_atom": 0.5, "unenhanced_sommerfeld_coefficient_mJ_per_K2_per_mol_of_atoms": 1.17, "density_g_per_cm3": 10.18, "volume_Å3_per_atom": 13.33, "magnetic_order": "antiferromagnetic", "kind_of_order_is_decided_in_this_method": true, "net_moment_μB_per_formula_unit": 0.0, "dimensions_of_bonding": 3, "is_polar": false, "nearest_neighbours_Å": {"Ru–Mn": 2.58, "Ru–Ga": 2.6}, "neighbours": {"Ru": "4 Mn at 2.58 Å, 4 Ga at 2.60 Å and 6 Ru (1 at 2.96, 4 at 2.99 and 1 at 3.02 Å)", "Mn": "8 Ru at 2.58 Å, 2 Ga at 2.99 Å and 4 Mn at 2.99 Å", "Ga": "8 Ru at 2.60 Å, 2 Mn at 2.99 Å and 4 Ga at 2.99 Å"}, "lowest_mixture_of_other_formulas": [{"formula": "MnRu4Ga3", "space_group": "I4/mmm", "share_of_atoms": 0.667, "formation_energy_eV_per_atom": -0.336, "structure_is_from": "Alexandria"}, {"formula": "MnRu", "space_group": "Pm-3m", "share_of_atoms": 0.333, "formation_energy_eV_per_atom": -0.122, "structure_is_by_analogy": true}], "energy_above_that_mixture_meV_per_atom": -16}, "structure": {"cell": {"a": 2.988, "c": 5.973}, "sites": [["Ru", "2g", 0, 0, 0.2475], ["Mn", "1c", 0.5, 0.5, 0], ["Ga", "1d", 0.5, 0.5, 0.5]], "relaxed_in": "r²SCAN", "before_relaxation": {"source": "a calculated one from the Open Quantum Materials Database", "space_group": "P4/mmm", "cell": {"a": 3.001, "c": 5.985}, "sites": [["Ru", "2g", 0, 0, 0.244], ["Mn", "1c", 0.5, 0.5, 0], ["Ga", "1d", 0.5, 0.5, 0.5]]}}, "notes_on_the_results": {"notes": ["The crystal lies 57 meV per atom above another structure of this formula, one from the Materials Project in space group Fm-3m. That structure has a formation energy of −0.337 eV per atom and 13.2 Å³ per atom, and is listed with 4 atoms in its primitive cell. On its own mesh of k-points, that structure's gap is zero in r²SCAN."]}, "run_times": {"relaxation_and_ground_state": ["The learned potential PET-OMat, first guess at the structure, which DFT may not use (4 atoms): 8 s on 4 vCPUs (AMD EPYC).", "r²SCAN single point, 2 runs (4 atoms, spin-polarised): 13 s (192 k-points) and 23 s (810 k-points, light settings) on 4 vCPUs (Intel Xeon).", "r²SCAN relaxation (4 atoms, 810 k-points, spin-polarised, 5 steps): 15 s on 4 vCPUs (Intel Xeon).", "r²SCAN relaxation, 3 runs (spin-polarised): from 5 s (8 atoms, 392 k-points, 4 steps) to 12 s (4 atoms, 3,872 k-points, 5 steps) on 16 vCPUs (AMD EPYC), summing to 25 s.", "r²SCAN single point, 10 runs (spin-polarised, light settings): from 9 s (8 atoms, 392 k-points) to 33 s (16 atoms, 196 k-points) on 4 vCPUs (Intel Xeon), summing to 3.2 min.", "r²SCAN single point, 3 runs (spin-polarised): from 8 s (8 atoms, 1,936 k-points) to 19 s (16 atoms, 968 k-points) on 16 vCPUs (AMD EPYC), summing to 38 s.", "r²SCAN single point with band energies (8 atoms, 1,936 k-points, bands at 207 k-points, spin-polarised): 16 s on 16 vCPUs (AMD EPYC).", "Together these used 38 vCPU-minutes."]}}